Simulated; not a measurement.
{"formula": "Cd3(BO3)2", "space_group": "Pnnm", "property": "relaxed structure and formation energy", "method": {"name": "r²SCAN", "program": "dft", "known_error": "On oxides and halides in our tests, it missed measured formation enthalpies by 0.07 eV per atom and volumes by 1% on average. Its competing phases and elements may have used any of our builds. Put on one zero, their energies agreed within 0.13 meV per atom in nine of ten, but about one magnetic run in fifty ended in another state."}, "notes": ["A learned potential took the relaxation's first steps, and DFT finished it. No distortion of lower symmetry was looked for, except any that an order of spins or orbitals brings, so the crystal may be unstable against one.", "The hull is built from a list of measured and predicted phases of these elements, in the same method. Most of those were relaxed by a learned potential and then loosely by DFT, which in a few left the potential's cell as it was.", "A label such as Cd1 counts that element's sites, in the structure's order.", "The formation energy is relative to hcp Cd, α-rhombohedral B and O₂ molecules.", "The gap of an oxide of Zn, Cd, In or tetravalent Sn in r²SCAN is often half the real one."], "structure": {"cell": {"a": 4.789, "b": 5.994, "c": 9.033}, "sites": [["Cd", "2a", 0, 0, 0], ["Cd", "4f", 0, 0.5, 0.1886], ["B", "4g", 0.4655, 0.2594, 0], ["O", "4g", 0.2576, 0.6803, 0], ["O", "8h", 0.1793, 0.7179, 0.3692]], "relaxed_in": "r²SCAN", "before_relaxation": {"source": "a measured one from the Crystallography Open Database", "space_group": "Pnnm", "cell": {"a": 4.786, "b": 5.968, "c": 9.012}, "sites": [["Cd", "2a", 0, 0, 0], ["Cd", "4f", 0, 0.5, 0.189], ["B", "4g", 0.4648, 0.2601, 0], ["O", "4g", 0.2573, 0.6808, 0], ["O", "8h", 0.1804, 0.7171, 0.368]]}}, "values": {"formation_energy_eV_per_atom": -1.921, "energy_above_hull_meV_per_atom": 0, "cohesive_energy_eV_per_atom": 4.89, "band_gap_eV": 2.11, "gap_is_direct": true, "least_direct_gap_eV": 2.11, "density_g_per_cm3": 5.83, "volume_Å3_per_atom": 11.79, "magnetic_order": "none", "dimensions_of_bonding": 3, "is_polar": false, "nearest_neighbours_Å": {"B–O": 1.37, "Cd–O": 2.26}, "neighbours": {"Cd1": "6 O (2 at 2.28 and 4 at 2.34 Å)", "Cd2": "6 O (2 at 2.26, 2 at 2.34 and 2 at 2.36 Å) [CdO₆ octahedron, angles 80 to 109°]", "B": "3 O (1 at 1.37 and 2 at 1.39 Å)", "O1": "1 B at 1.37 Å and 3 Cd (1 at 2.28 and 2 at 2.36 Å)", "O2": "1 B at 1.39 Å and 3 Cd (1 at 2.26 and 2 at 2.34 Å)"}, "shortest_distances_of_other_pairs_Å": {"Cd–Cd": 3.41}, "lowest_mixture_of_other_formulas": [{"formula": "Cd2B2O5", "space_group": "P-1", "share_of_atoms": 0.818, "formation_energy_eV_per_atom": -2.055, "structure_is_from": "the Materials Project"}, {"formula": "CdO", "space_group": "Fm-3m", "share_of_atoms": 0.182, "formation_energy_eV_per_atom": -1.257, "structure_is_from": "the Materials Project"}], "energy_above_that_mixture_meV_per_atom": -11}, "measured": ["Measured at 290 K: a = 4.786 Å, b = 5.968 Å and c = 9.012 Å (Zhao et al., Acta Crystallographica E, 2007; COD 2212013). The relaxed volume is 0.7% larger. In the measured cell, the relaxed fractional coordinates put every atom within 0.02 Å of its measured place.", "Measured: volume 11.70 Å³/atom (290 K, diffraction)."], "notes_on_the_results": {"notes": ["Through its 6 O, Cd1 shares edges with 4 Cd and 2 B, and corners with 4 Cd (Cd–O–Cd 107°) and 2 B. Through its 6 O, Cd2 shares edges with 3 Cd, and corners with 6 Cd (Cd–O–Cd 107 to 120°) and 6 B. Through its 3 O, B shares an edge with 1 Cd, and corners with 7 Cd.", "Another structure of this formula, one from the Materials Project in space group P-1, lies 5 meV per atom above the crystal, which counts as a tie, and its volume is about 4% larger.", "The relaxed crystal is itself among the listed phases, one from the Materials Project, and the Materials Project or the COD lists a sample in its space group.", "No moments survive from a start with parallel spins.", "The band gap is direct, at Γ."]}, "run_times": {"relaxation_and_ground_state": ["r²SCAN single point, 2 runs (22 atoms): 15 s (36 k-points, spin-polarised) and 37 s (144 k-points) on 4 vCPUs (Intel Xeon).", "r²SCAN relaxation (22 atoms, 36 k-points, 4 steps): 4 s on 16 vCPUs (AMD EPYC).", "r²SCAN single point with band energies (22 atoms, 36 k-points, bands at 78 k-points): 6 s on 16 vCPUs (AMD EPYC).", "r²SCAN single point with band energies (22 atoms, 36 k-points, bands at 4 k-points): 8 s on 4 vCPUs (AMD EPYC).", "Together these used 6.7 vCPU-minutes."]}}